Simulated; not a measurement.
{"formula": "AgAuAl2O4", "space_group": "P-6m2", "property": "effective masses", "method": {"name": "r²SCAN without spin–orbit coupling or phonons, as the bare bands' conductivity masses, averaged over each edge's carriers at 300 K", "program": "The DFT code and BoltzTraP2 26.3.1"}, "notes": ["A carrier's mass is the harmonic mean over directions.", "The distance to the next band is the least at one k-point, among the states within 0.1 eV of the edge.", "Spin–orbit coupling on its heavy atoms can change the masses markedly.", "The remaining notes are on the crystal's structure and ground state.", "r²SCAN puts Cu's and Ag's filled d levels too high, so such a compound's gap is typically 0.8 to 1.5 eV too narrow, and can close."], "caution": "Some of these results are doubtful; see the notes after them.", "structure": {"cell": {"a": 2.89, "c": 12.245}, "sites": [["Ag", "1a", 0, 0, 0], ["Au", "1d", "1/3", "2/3", 0.5], ["Al", "2i", "2/3", "1/3", 0.2501], ["O", "2g", 0, 0, 0.1723], ["O", "2h", "1/3", "2/3", 0.3273]], "relaxed_in": "r²SCAN", "starting_structure": "a calculated one from the Open Quantum Materials Database"}, "values": {"electron_mass_mₑ": 0.58, "electron_masses_by_direction_mₑ": {"in the ab plane": 1.2, "along c": 0.29}, "electron_density_of_states_mass_mₑ": 0.71, "effective_density_of_conduction_states_at_300_K_per_cm3": 1.5e+19, "conduction_bottom_at": "Γ", "distance_to_the_next_conduction_band_eV": 1.52, "hole_mass_mₑ": 0.73, "hole_masses_by_direction_mₑ": {"in the ab plane": 0.5, "along c": 11}, "hole_density_of_states_mass_mₑ": 3.9, "effective_density_of_valence_states_at_300_K_per_cm3": 1.9e+20, "valence_top_at": "L", "distance_to_the_next_valence_band_eV": 1.31}, "ground_state": {"method": "r²SCAN", "program": "dft", "energy_above_hull_meV_per_atom": 11, "magnetic_order": "none"}, "notes_on_the_results": {"notes": ["The gap of these bands, 0.74 eV, is well under HSE06's with spin–orbit coupling, 1.37, so a light band's mass is probably too light."], "on_the_method": {"known_error": "These bands' gap is far from HSE06's, which our tests don't cover, and a light band's mass can then be off by a factor of two or more."}}, "run_times": {"this_property": ["r²SCAN single point with band energies, 4 runs (8 atoms, 363 k-points): from 12 s (bands at 72 k-points) to 18 s (bands at 188 k-points) on 4 vCPUs (AMD EPYC), summing to 57 s.", "r²SCAN single point with band energies, 2 runs (8 atoms, 363 k-points, bands at 320 k-points): 7 to 8 s each on 16 vCPUs (AMD EPYC).", "BoltzTraP2, band interpolation and Boltzmann transport (8 atoms, 2 bands, 519 irreducible k-points): 57 s on 4 vCPUs (Intel Xeon).", "Together these used 12 vCPU-minutes."]}}